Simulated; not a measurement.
{"property": "core-level binding energies and their shifts (XPS)", "surface": "aminated monoclinic HfO₂(001), with 3.8 bridging NH₂ and 3.8 bridging OH per nm²", "species": "F2 (fluorine), after a reaction on the surface. It is split into F (bonded to the surface's N) and F (bonded to the surface's Hf). Within the adsorbate 1 F–F bond opened. Within the slab 1 Hf–N bond opened.", "structure_from": "r²SCAN+rVV10 in our DFT code relaxed it, after a search with a learned potential. That search was for the whole adsorbate and met this product on the way, so other products may lie lower, and the barrier to it wasn't calculated. In that functional it lies at -4.66 eV from the clean slab and the free adsorbate.", "series": ["Core levels of the products of the adsorption of fluorinating gases on aminated monoclinic HfO₂(001), with 3.8 bridging NH₂ and 3.8 bridging OH per nm², changing the gas", "Core levels of the products of the adsorption of F2 on monoclinic HfO₂(001), changing how the surface is ended"], "slab": "The slab was cut from the bulk crystal, with 4 trilayers, of which the lowest is held. NH₃ was split on it, at places that were sought with the learned potential PET-MAD and ranked in r²SCAN+rVV10. Its back has the same ending, which is held too. Here its cell has 24 H, 8 N, 64 O, 32 Hf and 2 F in all, on 1.06 nm², which makes 0.95 of the added species per nm². The clean face is metastable, as a rearranged form of a slab of 128 atoms lies about 0.5 eV lower in r²SCAN+rVV10.", "definition": "A binding energy is the energy that takes one electron out of that atom's core shell, with the other electrons relaxed and the nuclei held, as in the main line of an X-ray photoelectron spectrum (XPS). It counts from the clean face's vacuum level, with the substrate's own lines held where they are on the clean face, as spectra are aligned in practice. A measured spectrum counts from the sample's Fermi level, and so lies several eV lower, so it's the distances between the lines here, the substrate's included, that compare with one. A shift is this line less the other, so that a positive one is a higher binding energy. Its initial-state part is the change in the depth of the shell's Kohn–Sham level without a hole, and its final-state part is the rest, which is negative where the hole is better screened. Satellites, multiplets and vibrations are left out.", "method": "Plane-wave PAW DFT in VASP 6.6.1, in r²SCAN, HSE06 and PBEsol, all on that one structure, with a cutoff of 450 eV, real-space projectors, Gaussian smearing of 0.05 eV, the Γ point, and the Coulomb kernel cut off across the vacuum. The PAW files are H, N_GW, O, Hf_sv_GW and F. Each energy is the difference of two self-consistent total energies, with and without the hole (ΔSCF). The hole is spherical and has no spin, and the rest of the core is frozen. The runs have no spin. The electron leaves the slab. Our own classical correction turns the thin slab, with a hole in every cell, into a thick solid with one hole. It treats the hole as a charge in a layered dielectric (after Komsa and Pasquarello, Phys. Rev. Lett. 110, 095505, 2013), whose permittivity is the slab's own answer to a field in r²SCAN. With a hole the bands' fillings are held, with few or no empty bands, so VASP's warnings of too few bands and of their order are expected. The energy is minimised until a step gains under 3 meV, or for at most 16 steps (twice, if those still gain over 30), in PBEsol from the ground state's orbitals, and then in each other functional from the last one's. That aims at the state which grows out of the ground state, though where the hole pulls an empty level down, electrons can drift into it. Charges are Bader's, from critic2, and count the hole's own. They're only a rough guide to a shift, since a hole makes its atom's basin swell, and the border between two atoms of one element moves easily. So a species' gain of Bader electrons overstates what the hole draws from the slab, most of all where its atom is bonded to the surface. A bond here is a distance within about 0.4 Å of the sum of two covalent radii.", "scale": "The calculation gives only differences, so each functional is made to match one measured line of each element, which no shift depends on: F 1s at 694.31 eV in HF gas (as given by Beach, 1985); Hf 4f7/2 at 14.2 eV from the Fermi level in hafnium (as given by the X-Ray Data Booklet), with HSE06 made to match r²SCAN on HfCl4 gas instead; N 1s at 405.52 eV in NH3 gas (as given by Jana and Herbert, 2023); O 1s at 539.9 eV in H2O gas (as given by Ozaki et al., 2016). ", "known_errors": "Our lab check was on OH, water and small molecules on oxides, half of them on TiO₂. r²SCAN missed 14 measured shifts between two lines of one element in one sample by 0.30 eV on average, or 11% of their mean size (HSE06 by 0.31 eV and PBEsol by 0.29 eV), and by 1.1 at most, and had the right sign in 14 of the 14 of 0.2 eV or more. It missed 4 distances between lines of unlike elements by 0.34 eV on average, or 0.16% (HSE06 by 0.26 eV and PBEsol by 0.53 eV), and by 0.5 at most. That met our own marks. It had no case like this one, with such a species on this sort of substrate, so these values' errors may be larger. A transition metal's own line in a compound is less sure: r²SCAN missed 6 measured shifts of Ti, Cr, Fe and Co between gases by 0.45 eV on average, or 18% (HSE06 by 0.30 eV). The scale of Hf is set in a metallic crystal, and carries over to other materials less well. On such scales r²SCAN's binding energies of gases were off from measurements by -0.1 to +0.1 eV for Sn, -1.2 to -0.3 eV for Ti, -1.1 to -0.3 eV for Cr, +0.3 to +0.4 eV for Fe and +0.2 to +0.9 eV for Co (at most 0.3%), and no other element was tested. A distance between such a line and another element's has that error too, and shifts between like compounds should be surer. On the molecules by which we chose the PAW files, r²SCAN's shifts differed on average from those of all-electron PySCF, whose whole core relaxes, by 0.03 eV for F (3%; 8 molecules; 0.01 eV in the final-state part alone), 0.04 eV for Hf (2%; 3 molecules; 0.25 eV in the final-state part alone), 0.04 eV for N (1%; 8 molecules; 0.02 eV in the final-state part alone) and 0.03 eV for O (2%; 8 molecules; 0.05 eV in the final-state part alone). In tests on a few insulators and semiconductors, a line moved by 0.03 eV on average and 0.16 at most with the holes twice as far apart, at the same coverage (21 holes, in PBEsol); by 0.03 eV on average and 0.10 at most with a thicker slab (9 holes, in PBEsol); by 0.01 eV on average and 0.08 at most with a finer k-mesh (15 holes, in PBEsol); by 0.03 eV on average and 0.13 at most with a cutoff of 600 eV and exact projectors (9 holes, in r²SCAN). Between our thin slabs of one compound, the distance of the substrate's own lines from each other varies by up to about 0.4 eV (0.7 in SrTiO₃). No shift of a surface species from a free molecule was checked against measurements, and such a one also has the error of the face's vacuum level. The lines are for this coverage, and include the field of the species in the other cells. In three PBEsol tests outside metals, a quarter of the coverage moved a line by 0.14 to 0.37 eV, or 14 to 27% of the species' change to the vacuum level. A line also depends on its structure: bonds 0.02 Å shorter moved one molecule's Hf 4f by 0.22 eV.", "substrate": {"about": "Its own lines are of a hole on one atom near the clean slab's middle, which is only 5 Å under its outermost atoms, moved by their initial-state shifts to the mean of that element's atoms there.", "binding_energy_eV": {"Hf 4f7/2": {"r²SCAN": 20.8, "HSE06": 20.77, "PBEsol": 20.41}, "O 1s": {"r²SCAN": 534.71, "HSE06": 534.7, "PBEsol": 534.81}}, "standard_deviation_of_those_atoms'_levels_in_r²SCAN_eV": {"Hf": 0.02, "O": 0.16}, "electronic_permittivity_in_the_slab's_middle_in_r²SCAN": 4.3, "change_of_the_vacuum_level_from_the_clean_face's_in_r²SCAN_eV": -0.08}, "lines": [{"line": "F 1s", "atom": "F1", "which_is": "F, bonded to 2 Hf of the surface", "atoms_like_it_with_itself": 1, "bond_lengths_ang": {"surface Hf": [2.14, 2.16]}, "height_over_the_clean_face's_outermost_heavy_atom_ang": -0.2, "binding_energy_eV": {"r²SCAN": 689.36, "HSE06": 689.28, "PBEsol": 689.33}, "shifts": [{"from": "free F2's F bonded to F", "eV": {"r²SCAN": -7.39, "HSE06": -7.45, "PBEsol": -7.51}, "initial-state_part_in_r²SCAN_eV": -4.45, "final-state_part_in_r²SCAN_eV": -2.94}], "in_r²SCAN": {"bader_charge_without_and_with_the_hole_e": [-0.77, -0.02], "species'_gain_of_bader_electrons_with_the_hole": 0.21, "correction_for_the_hole's_images_already_included_eV": 3.06}}, {"line": "F 1s", "atom": "F2", "which_is": "F, bonded to N of the surface", "atoms_like_it_with_itself": 1, "bond_lengths_ang": {"surface N": [1.43]}, "height_over_the_clean_face's_outermost_heavy_atom_ang": 1.8, "doubt": "Its energy was slow to settle, probably as electrons drifted into a level that the hole pulls down. So every functional's value may include some or all of that transfer, and a measured line may be split, or lie higher. ", "binding_energy_eV": {"r²SCAN": 691.42, "HSE06": 691.61, "PBEsol": 691.42}, "shifts": [{"from": "free F2's F bonded to F", "eV": {"r²SCAN": -5.32, "HSE06": -5.12, "PBEsol": -5.42}, "initial-state_part_in_r²SCAN_eV": -2.23, "final-state_part_in_r²SCAN_eV": -3.09}], "in_r²SCAN": {"bader_charge_without_and_with_the_hole_e": [-0.37, 0.17], "species'_gain_of_bader_electrons_with_the_hole": 0.47, "correction_for_the_hole's_images_already_included_eV": 3.28}}, {"line": "Hf 4f7/2", "atom": "Hf3", "which_is": "surface Hf bonded to 6 O, and to F of the species", "atoms_like_it_with_itself": 1, "bond_lengths_ang": {"O": [2.01, 2.04, 2.15, 2.2, 2.21, 2.25], "species F": [2.16]}, "height_over_the_clean_face's_outermost_heavy_atom_ang": -1.6, "binding_energy_eV": {"r²SCAN": 21.02, "HSE06": 21.0, "PBEsol": 20.62}, "shifts": [{"from": "the substrate's own line", "eV": {"r²SCAN": 0.22, "HSE06": 0.23, "PBEsol": 0.21}, "initial-state_part_in_r²SCAN_eV": 0.02, "final-state_part_in_r²SCAN_eV": 0.2}], "in_r²SCAN": {"bader_charge_without_and_with_the_hole_e": [2.66, 2.81], "correction_for_the_hole's_images_already_included_eV": 2.92}}, {"line": "N 1s", "atom": "N4", "which_is": "surface N bonded to 2 H and Hf, and to F of the species", "atoms_like_it_with_itself": 1, "bond_lengths_ang": {"H": [1.02, 1.02], "Hf": [2.41], "species F": [1.43]}, "height_over_the_clean_face's_outermost_heavy_atom_ang": 1.1, "doubt": "Its energy was slow to settle, probably as electrons drifted into a level that the hole pulls down. So every functional's value may include some or all of that transfer, and a measured line may be split, or lie higher. ", "binding_energy_eV": {"r²SCAN": 406.88, "HSE06": 407.21, "PBEsol": 406.77}, "in_r²SCAN": {"bader_charge_without_and_with_the_hole_e": [-0.55, -0.72], "correction_for_the_hole's_images_already_included_eV": 3.22}}, {"line": "Hf 4f7/2", "atom": "Hf5", "which_is": "surface Hf bonded to 5 O and N, and to F of the species", "atoms_like_it_with_itself": 1, "bond_lengths_ang": {"O": [2.0, 2.04, 2.09, 2.13, 2.21], "N": [2.41], "species F": [2.14]}, "height_over_the_clean_face's_outermost_heavy_atom_ang": -1.3, "binding_energy_eV": {"r²SCAN": 20.89, "HSE06": 20.87, "PBEsol": 20.5}, "shifts": [{"from": "the substrate's own line", "eV": {"r²SCAN": 0.09, "HSE06": 0.1, "PBEsol": 0.08}, "initial-state_part_in_r²SCAN_eV": -0.13, "final-state_part_in_r²SCAN_eV": 0.22}], "in_r²SCAN": {"bader_charge_without_and_with_the_hole_e": [2.62, 2.77], "correction_for_the_hole's_images_already_included_eV": 2.97}}], "agreement_of_the_functionals": {"shifts_whose_sign_they_agree_on": 3, "shifts_whose_sign_they_disagree_on": 0, "other_shifts_within_0.1_eV_of_zero_in_one_or_more": 1, "their_mean_span": "0.11 eV, or 4% of the shifts' mean size"}, "clean_face's_top_atoms'_binding_energies_in_r²SCAN_eV": ["N bonded to 2 H and 2 Hf, 0.0 Å deep: 402.16", "Hf bonded to 5 O and N, 1.3 Å deep: 20.60", "Hf bonded to 6 O and N, 1.6 Å deep: 20.81"], "structure": {"about": "In Å, with z along the outward normal. The atoms with lines are numbered, and the rest of the species and the slab's nearest atoms follow.", "cell_ang": [[10.179, 0.0, 0.0], [0.0, 10.368, 0.0], [0.0, 0.0, 24.0]], "atoms": ["F1 0.00 0.00 0.00", "F2 2.43 1.74 1.96", "Hf3 -1.26 -1.02 -1.42", "N4 1.23 2.02 1.25", "Hf5 0.84 1.64 -1.10", "H 0.56 1.35 1.63", "H 0.95 2.94 1.59", "O -0.69 2.60 -0.23", "O -0.62 -2.53 -0.24", "O 2.02 3.21 -1.62", "O -3.04 -1.99 -1.65", "O 0.27 0.17 -2.47", "O 2.68 0.63 -0.75", "O -2.42 0.63 -0.67", "O -2.03 -0.32 -3.35", "O -0.21 2.69 -2.74", "O -0.23 -2.50 -2.77", "H -1.79 1.34 -0.35", "H 3.28 1.32 -0.37", "H 0.83 -5.77 0.41", "H 4.58 0.34 0.98", "H -1.78 6.57 -0.37", "O 4.48 2.62 -0.24", "Hf 0.81 -3.54 -1.15", "Hf -1.26 4.15 -1.39", "O 2.05 -1.99 -1.66", "Hf -3.73 -1.39 -3.67", "Hf 1.36 3.80 -3.65", "Hf 1.36 -1.38 -3.66"]}, "run_times": ["the ground state of a slab in VASP, in PBEsol and then r²SCAN and then HSE06, with its answer to a field (130 atoms): 1,598 s on 16 vCPUs (Intel Xeon).", "a core hole of a slab in VASP, in PBEsol and then r²SCAN and then HSE06, 5 runs (130 atoms): 1,251 to 1,602 s each on 16 vCPUs (AMD EPYC, Intel Xeon)."]}